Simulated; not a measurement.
{"formula": "K2CaH4", "space_group": "I4/mmm", "property": "band gap", "method": {"name": "HSE06, without phonons or spin–orbit coupling, but for the values that name the coupling", "program": "dft", "known_error": "In our tests on crystals other than halides to which it gave 4 to 6 eV, HSE06 missed 14 measured band gaps by 0.4 eV on average, nearly always too narrow, and 28 edges of absorption by as much, either way."}, "notes": ["HSE06's band edges were sought on its k-mesh, at points where the ground state's bands lie at or near their edges, and where its own levels pointed to a narrower gap. So a place that symmetry doesn't fix is usually taken from those bands, and is only rough.", "Coordinates of k are in the reciprocal axes of the conventional cell."], "structure": {"cell": {"a": 4.4, "c": 14.154}, "sites": [["K", "4e", 0, 0, 0.3515], ["Ca", "2a", 0, 0, 0], ["H", "4c", 0, 0.5, 0], ["H", "4e", 0, 0, 0.1616]], "relaxed_in": "r²SCAN", "starting_structure": "a calculated one, made by putting other elements into a structure from the Materials Project or the Crystallography Open Database and relaxing it with the learned potential PET-OMat"}, "values": {"band_gap_eV": 4.56, "gap_type": "indirect", "valence_top_at": "near k = (0.3, 0.3, 0)", "conduction_bottom_at": "zone-boundary point k = (0.5, 0.5, 0)", "least_direct_gap_eV": 4.63, "least_direct_gap_at": "zone-boundary point k = (0.5, 0.5, 0)", "band_gap_with_spin_orbit_eV": 4.56}, "ground_state": {"method": "r²SCAN", "program": "dft", "energy_above_hull_meV_per_atom": 28, "band_gap_eV": 3.86, "magnetic_order": "none"}, "notes_on_the_results": {"notes": ["Spin–orbit coupling doesn't change the gap in r²SCAN on this structure, and so is taken not to change HSE06's."]}, "run_times": {"this_property": ["HSE06 single point with band energies (7 atoms, 75 k-points, bands at 8 k-points): 17 s on 16 vCPUs (Intel Xeon).", "r²SCAN+SOC single point with band energies (7 atoms, 75 k-points, with a search for the band edges over many further k-points): 12 s on 16 vCPUs (Intel Xeon).", "Together these used 7.7 vCPU-minutes.", "Of these, the runs added for a study of the band edges with spin–orbit coupling (methods run: r²SCAN+SOC) used 3.2 vCPU-minutes.", "A calculation may also rest on runs that weren't added for it."]}}